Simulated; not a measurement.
{"title": "Selective deposition: Hf(NMe₂)₄ [tetrakis(dimethylamido)hafnium] on a layer of the inhibitor Si(nPr)(OMe)₃ [trimethoxy(propyl)silane] on bare Ru(0001)", "layer": {"each_molecule_binds_by": "Si(nPr)(OMe)₃ → SiC₆H₁₅O₃* + ½ H₂", "molecules_in_the_full_cell": 3, "molecules_per_nm2": 1.9, "note": "The layer is taken as given here, whether or not it would form and last at a process's temperature."}, "notation": "A star marks what is bound to the surface, and an inhibitor's group is written as its formula in square brackets.", "series": [{"series": "Selective deposition: Hf(NMe₂)₄ [tetrakis(dimethylamido)hafnium] on a layer of Si(nPr)(OMe)₃ [trimethoxy(propyl)silane] on each surface", "what_changes": "the surface"}, {"series": "Selective deposition: each precursor on a layer of Si(nPr)(OMe)₃ [trimethoxy(propyl)silane] on bare Ru(0001)", "what_changes": "the precursor"}, {"series": "Selective deposition: Hf(NMe₂)₄ [tetrakis(dimethylamido)hafnium] on a layer of each inhibitor on bare Ru(0001)", "what_changes": "the inhibitor"}], "method": {"slab": "The slab was cut from the bulk crystal, with 4 atomic layers. The lowest 2 are held at the bulk's places. Its pattern was then repeated in a wider cell. Learned potentials proposed the layer's packing. For this record DFT relaxed all but the 50 held atoms of the slab's 175 (Ru₁₀₀Si₃C₁₈H₄₅O₉), in a periodic cell of 13.49 by 13.49 Å at 120° (1.57 nm²) that is 30 Å high. Those atoms and that height are the full layer's.", "dft": "Plane-wave PAW DFT, with a cutoff of 540 eV (around which the plane waves fade out), a 2×2 mesh of k-points shifted from Γ by 0.5 and 0.5 of a step, Gaussian smearing of 0.2 eV and a dipole correction. Each gas is one molecule in a box, at the same cutoff. Structures were converged on r²SCAN+rVV10's own forces, to 0.05 eV/Å, or at worst 0.1, unless a doubt says otherwise, by our optimiser, in which a learned potential only chooses the next point. Each energy is then a single point with a search for lower electronic states, magnetic ones included. The values in optB88-vdW and rev-vdW-DF2 are such single points on r²SCAN+rVV10's structures, and not those methods' own minima or saddles.", "search": "The structures were proposed by the potential PET-MAD (PET-MAD-S 1.6, learned from r²SCAN without spin), with D3(BJ) added. For binding, the whole precursor was dropped on the layer from up to 28 starts, and the lowest were briefly annealed with the layer. A reaction's own start counts as bound too, unless the potential's way in to it has a hump that would hinder it. A lower start behind such a hump is noted, or listed as a reaction if it binds by over 1.8 eV. Each search's energies count from the lowest, in DFT, of a few forms of the layer alone, among them any lower one that it had itself made. These reactions were searched, unless a note says otherwise: the sort that is fastest on the clean face and up to two others, at the roomiest places that the layer leaves, and the likeliest of a few sorts of attack on the inhibitor. For each, the precursor was lowered into the layer from up to 28 starts, held with its bonds half made, and annealed. The lowest structures were climbed to saddles, or scanned along those bonds. Where the top was low, the precursor was also drawn back out by stages, to look for a higher point on its way in. DFT then converged the best path's top and its products, but didn't follow the path between them. A saddle has a negative curvature in DFT along the reacting bonds, and may have soft unstable motions besides. Where none was reached, the top is a structure that springs held, without the springs' energy, which can lie above or below the true saddle. Where the way in has a top too, the values are for the one whose free energy at 500 K is estimated to be higher, and each rate takes whichever is higher by its own method and temperature. A second learned potential also annealed some of the best structures, and its structure is used where DFT found that clearly lower. A lower pose or path, or another reaction altogether, may exist.", "states": "All of these are r²SCAN+rVV10's, unless a key names another method. An atom's number is its place in the cell, and a bonded neighbour is any atom within about 1.3 times the sum of the covalent radii, which at a saddle can be a mere contact. Energies count from the surface before the step, with any arriving gas far away. The dipole is the whole cell's, and is positive where its positive end is on top. The room above a site is the mean distance to the inhibitors' nearest heavy atom from points 1.5, 3 and 4.5 Å above it, each counted up to 6 Å. Positions are those of the precursor and the atoms that hold it, with the vacuum along +z.", "rates": "Rates are by transition-state theory, from each named method's energies on r²SCAN+rVV10's structures, with a value for each temperature. The spread is the range of the methods' logarithms. rev-vdW-DF2 and optB88-vdW are close kin, so their agreement shows little. Gases are ideal, with their translation, rigid rotation, symmetry number and spin. Estimated vibrations come from a rule of ours, which turns a gas's rigid motions into soft vibrations and is fitted to calculated ones, so their prefactors are only typical ones. On 919 calculated states, most of them outside that fit, it misses the free energy's thermal part by 12% on average (about 13-fold in a rate at 280 °C), and by far more with bulky ligands, so it's shifted to match a like calculated state where there is one. For a bulky precursor that is bonded or reacting on an insulator's layer, that shift instead comes from fits of ours to how tightly its structure is held, made on about 4,000 calculated states. With each face left out in turn, they miss those states' thermal part by 5% on average (about threefold in a rate at 250 °C). They're less sure in the most crowded states, and at a top that is no saddle. On a conductor's layer the same fits are used, and are less sure, since they were made on insulators. They're corrected there by half of their mean miss on the clean face, for that precursor or else for others. Every site is taken to cover 0.2 nm², to match the calculated one, to ignore its neighbours and to trap each molecule that strikes it while it's empty. Desorption follows from that by detailed balance. “At once” marks a constant over kT/h, about 10¹³ s⁻¹, where this theory fails and no spread is given. A reaction's rate is how fast an unreacted site is converted for good, if that were its only reaction. A product can fall back until its by-product leaves, or until a further step uses it up, which is assumed to take a second. Only the time that a site spends unreacted is counted, so a rate can exceed that step's. An H atom that splits off an arriving molecule on a metal is assumed not to return. The rate includes the wait for a molecule, so it can't exceed the collisions, and methods that all reach that limit may still differ on the barrier. Tunnelling, other conformers and a weakly bound molecule's free gliding are left out, so the spread isn't the whole error. These are single steps on an ideal face, and not rates of growth."}, "known_errors": ["This method's transition states missed our check against measurements: r²SCAN+rVV10 put 18 of 19, mostly of small molecules on silicon and metals, lower against the gas than experiments do, and was off by 0.38 eV on average (76% of their mean size, or 3.7 decades in a rate at 250 °C), and rev-vdW-DF2 by 0.30 eV (59%). A second check judged r²SCAN+rVV10's mean errors by pass marks that we fixed beforehand. Its measurements are mostly of small molecules, and its desorptions mostly of weakly bound ones, near 200 K. The 55 free-energy barriers to desorption from metals were 22% off, mostly too high, which passes, but is no better than guessing one value for all (rev-vdW-DF2 was 30% off, mostly too low, and misses). Without Au and Ag r²SCAN+rVV10's error is 32%, which would miss. The 31 on bare oxides and graphite were 18% off, which passes (rev-vdW-DF2 was 29% off, and misses). The 20 prefactors of desorption were 1.5 decades off, mostly too high, which only just passes, but is no better than guessing one value for all. The 16 free-energy barriers to a first reaction on metals were 26% off, mostly too low, which misses (rev-vdW-DF2 was 26% off, mostly too low, and misses). The 14 free-energy barriers to a layer's decomposition on metals were 51% off, mostly too high, which misses, and is no better than guessing one value for all (rev-vdW-DF2 was 50% off, and misses). The worst was four times too high, in a perfect layer that left its fragments no free site, and 3 more layers gave no value. The 10 chances that a precursor reacts at a collision were 4.2 decades off, too high in 8, which misses, and is no better than guessing one value for all (rev-vdW-DF2 was 4.0 decades off, too high in 8, and misses). About half of those references are our estimates from the dose that saturates a face, whereas the calculation is for its best site. The 12 chances that H₂ or CH₄ reacts at a collision with a metal were 1.6 decades off, too high in 12, which passes (rev-vdW-DF2 was 1.0 decades off, too high in 10, and passes). The 43 full layers' densities were 27% off, which misses. On metals the outcome was right for 42 of 43 molecules that react on heating, and 18 of 27 that leave whole, which misses. Another 5 of its slowest cases hadn't ended. No rate was checked for a precursor of Mo, Ru or Hf, on a native oxide, or for any precursor on a layer.", "The layer is one packing in a small periodic cell, on an ideal slab, and a missing molecule repeats in every cell. A real layer has a range of gaps, and boundaries and dirt, and can spread aside to make room. A co-reactant can also change it, as by hydrolysing a silane's remaining ligands. So these numbers don't say whether a real film grows. No barrier in a layer has been checked against a measurement.", "Forty cases on layers were searched again, from another seed and with twice the effort. In r²SCAN+rVV10, 76 bound states moved by 0.06 eV on average (5% of the binding), and three were lower by 0.2 to 0.9 eV. 126 reactions' tops moved by 0.15 eV (13% of their mean distance from the gas's level): 12 were lower by 0.2 to 1.3 eV, and 14 higher by 0.2 to 1.0. So the fastest rate at 250 °C moved over a hundredfold on 17 of 75 faces. Both searches share their potentials and their rules for sites, and can miss the same path.", "Outside the rates, energies are electronic ones, extrapolated to no smearing, with no zero-point, thermal or entropy terms and no spin–orbit coupling. They hold for this slab and coverage, and the slab's size wasn't varied for this case.", "These are calculated steps on ideal slabs, and no forecast of whether or where a film grows, even where the methods agree. A rule that we built on such steps called 22 of 50 published cases of selective deposition rightly (44%), where always saying “no selectivity” gets 25."], "on_the_full_layer": {"the_layer_alone": {"room_above_the_roomiest_site_Å": 2.7, "work_function_eV": 2.79, "dipole_e_Å": 2.05}, "binding": {"value": {"quantity": "adsorption energy of the whole precursor, which is negative where it binds", "eV": {"r²SCAN+rVV10": -0.79, "optB88-vdW": -0.96, "rev-vdW-DF2": -0.64}, "agreement": "The slab's 3 methods with dispersion agree on the sign, and span 0.32 eV, or 41% of r²SCAN+rVV10's value."}, "held_by": "no bond or hydrogen bond, going by distances", "shortest_distances_Å": {"its N to an inhibitor's H": 2.61}, "height_of_its_Hf_above_the_undisturbed_layer's_highest_heavy_atom_Å": 2.2, "bader_charge_of_the_bound_molecule_e": 0.01}, "reactions": [{"sort": "scission of one of its C–H bonds", "equation": "Hf(NMe₂)₄ → C₈H₂₃HfN₄* + H*, by C–H scission", "outcome": "DFT converged a saddle, which in the learned potential leads from the whole precursor to the products. On the way in between the inhibitors, the potential found no hump that lay above both its own top of the reaction and a level 1.1 eV under the gas.", "values": [{"quantity": "energy of the saddle, from the layer and the gas apart", "eV": {"r²SCAN+rVV10": 0.52, "optB88-vdW": 0.55, "rev-vdW-DF2": 0.87}, "agreement": "The slab's 3 methods with dispersion agree on the sign, and span 0.35 eV, or 67% of r²SCAN+rVV10's value."}, {"quantity": "barrier, from the bound precursor to the saddle", "eV": {"r²SCAN+rVV10": 1.3, "optB88-vdW": 1.5, "rev-vdW-DF2": 1.52}, "agreement": "The slab's 3 methods with dispersion span 0.22 eV, or 17% of r²SCAN+rVV10's value."}, {"quantity": "that top less the same reaction's on the clean face, each from its own reactants apart, in its own cell and at its own best site, which needn't be the same one", "eV": {"r²SCAN+rVV10": 4.09, "optB88-vdW": 3.27, "rev-vdW-DF2": 3.71}, "agreement": "The slab's 3 methods with dispersion agree on the sign, and span 0.82 eV, or 20% of r²SCAN+rVV10's value."}, {"quantity": "reaction energy with all the products on the surface, from the layer and the gas apart", "eV": {"r²SCAN+rVV10": -0.04, "optB88-vdW": -0.15, "rev-vdW-DF2": 0.23}, "agreement": "The slab's 3 methods with dispersion disagree on the sign, and span 0.38 eV, about a value near zero."}], "states": [{"state": "the reaction's top", "energy_eV": 0.52, "lengths_Å": {"C179–H183": 1.68, "H183–Ru84": 1.7, "C179–Ru84": 2.45}, "height_of_its_Hf_above_the_undisturbed_layer's_highest_heavy_atom_Å": -0.1, "bonded_neighbours_Å": {"Ru84": "H183 1.70, C179 2.45, 9 Ru at 2.65 to 2.73", "C179": "H184 1.08, H185 1.09, N178 1.40, Ru84 2.45", "H183": "Ru84 1.70"}, "bader_charges_e": {"Ru84": 0.05, "C179": 0.31, "H183": -0.1}, "work_function_eV": 3.09, "dipole_e_Å": 1.79}, {"state": "the products on the surface", "energy_eV": -0.04, "lengths_Å": {"C179–H183": 6.78, "H183–Ru84": 4.22, "C179–Ru84": 5.59}, "height_of_its_Hf_above_the_undisturbed_layer's_highest_heavy_atom_Å": 0.5, "bonded_neighbours_Å": {"Ru84": "9 Ru at 2.57 to 2.70", "C179": "H184 1.08, H185 1.09, N178 1.27", "H183": "Ru93 1.87, Ru88 1.89, Ru92 1.92"}, "bader_charges_e": {"Ru84": -0.1, "C179": 0.73, "H183": -0.32}, "work_function_eV": 2.4, "dipole_e_Å": 2.4}], "positions_Å": {"the reaction's top": "Ru84 2.69 3.13 12.41; O147 0.39 5.07 16.37; Hf176 2.15 4.06 17.69; C177 4.06 5.11 15.45; N178 3.07 4.13 15.79; C179 2.86 3.12 14.85; H180 5.04 4.69 15.23; H181 3.75 5.68 14.53; H182 4.17 5.86 16.24; H183 2.13 4.09 13.69; H184 2.05 2.47 15.14; H185 3.75 2.56 14.57; C186 5.20 3.43 18.35; N187 3.81 3.37 18.69; C188 3.64 3.00 20.08; H189 5.70 2.45 18.47; H190 5.33 3.73 17.31; H191 5.76 4.14 18.98; H192 2.59 2.94 20.35; H193 4.13 3.72 20.76; H194 4.10 2.01 20.29; C195 3.15 6.52 19.29; N196 2.00 5.80 18.79; C197 0.78 6.51 19.10; H198 4.07 5.96 19.11; H199 3.08 6.69 20.38; H200 3.24 7.51 18.82; H201 -0.10 5.97 18.72; H202 0.65 6.64 20.18; H203 0.76 7.52 18.66; C204 1.36 1.18 18.28; N205 0.89 2.55 18.28; C206 -0.31 2.69 19.07; H207 2.35 1.12 17.82; H208 1.46 0.80 19.31; H209 0.69 0.50 17.74; H210 -0.14 2.35 20.11; H211 -0.64 3.73 19.11; H212 -1.14 2.09 18.67"}}, {"sort": "scission of its Hf–NMe₂ bond", "equation": "Hf(NMe₂)₄ → Hf(NMe₂)₃* + NMe₂*"}, {"sort": "an attack at the O that anchors the inhibitor, with a ligand going to the face's Ru", "equation": "[C₆H₁₅O₃Si]* + Hf(NMe₂)₄ → NMe₂* + [C₆H₁₅O₃Si]Hf(NMe₂)₃*", "outcome": "DFT converged a saddle. On the way in between the inhibitors, the potential found no hump that lay above both its own top of the reaction and a level 1.1 eV under the gas.", "doubts": ["Some of these results are doubtful; see the notes after them."], "values": [{"quantity": "energy of the saddle, from the layer and the gas apart", "eV": {"r²SCAN+rVV10": 1.06, "optB88-vdW": 1.07, "rev-vdW-DF2": 1.43}, "agreement": "The slab's 3 methods with dispersion agree on the sign, and span 0.37 eV, or 35% of r²SCAN+rVV10's value."}, {"quantity": "barrier, from the bound precursor to the saddle", "eV": {"r²SCAN+rVV10": 1.84, "optB88-vdW": 2.03, "rev-vdW-DF2": 2.07}, "agreement": "The slab's 3 methods with dispersion span 0.23 eV, or 12% of r²SCAN+rVV10's value."}, {"quantity": "reaction energy with all the products on the surface, from the layer and the gas apart", "eV": {"r²SCAN+rVV10": 0.04, "optB88-vdW": -0.04, "rev-vdW-DF2": 0.28}, "agreement": "The slab's 3 methods with dispersion disagree on the sign, and span 0.32 eV, about a value near zero."}], "states": [{"state": "the reaction's top", "energy_eV": 1.06, "lengths_Å": {"Hf176–O147": 2.25, "Hf176–N178": 3.13, "N178–Ru84": 2.26}, "height_of_its_Hf_above_the_undisturbed_layer's_highest_heavy_atom_Å": -0.3, "bonded_neighbours_Å": {"Ru84": "N178 2.26, 9 Ru at 2.67 to 2.75", "O147": "C146 1.43, Si126 1.69, Hf176 2.25", "Hf176": "N196 2.03, N205 2.04, N187 2.04, O147 2.25, O137 2.54", "N178": "C179 1.44, C177 1.44, Ru84 2.26"}, "bader_charges_e": {"Ru84": 0.14, "O147": -1.43, "Hf176": 2.46, "N178": -1.09}, "work_function_eV": 2.57, "dipole_e_Å": 2.23}, {"state": "the products on the surface", "energy_eV": 0.04, "lengths_Å": {"Hf176–O147": 2.24, "Hf176–N178": 5.93, "N178–Ru84": 2.13}, "height_of_its_Hf_above_the_undisturbed_layer's_highest_heavy_atom_Å": 0.8, "bonded_neighbours_Å": {"Ru84": "N178 2.13, 9 Ru at 2.58 to 2.73", "O147": "C146 1.45, Si126 1.72, Hf176 2.24", "Hf176": "N196 2.01, N205 2.02, N187 2.03, O147 2.24, O137 2.31", "N178": "C179 1.45, C177 1.45, Ru84 2.13, Ru83 2.18"}, "bader_charges_e": {"Ru84": 0.13, "O147": -1.42, "Hf176": 2.46, "N178": -1.06}, "work_function_eV": 1.9, "dipole_e_Å": 2.83}], "notes_on_the_results": {"doubts": ["Its saddle wasn't followed down to the reactants and the products."]}}], "rates": {"celsius": [150, 250, 350], "gas_pressure_Pa": 10, "log10_collisions_with_a_site_per_second": [4.1, 4.1, 4.0], "the_whole_molecule": {"vibrations": "estimated", "entropy_of_adsorption_J_per_mol_K_at_250_C_and_1_bar": -215, "desorption": {"log10_prefactor_per_second_at_250_C": 19.1, "arrhenius_activation_energy_eV_at_250_C": {"r²SCAN+rVV10": 0.67, "optB88-vdW": 0.84}, "log10_rate_constant_per_second": {"r²SCAN+rVV10": [11.0, 12.6, "at once"], "rev-vdW-DF2": [12.8, "at once", "at once"], "optB88-vdW": [9.0, 11.0, 12.2], "spread": [3.8, null, null]}}, "log10_share_of_sites_taken_if_it_did_not_react": {"r²SCAN+rVV10": [-6.9, -8.5, -9.6], "rev-vdW-DF2": [-8.7, -9.9, -10.8], "optB88-vdW": [-4.9, -6.9, -8.2], "spread": [3.8, 3.0, 2.6]}}, "reactions": [{"equation": "Hf(NMe₂)₄ → C₈H₂₃HfN₄* + H*, by C–H scission", "note": "By r²SCAN+rVV10 at 150 °C its H could return within a second, so its rate holds only if that H is carried off.", "vibrations": "estimated", "over_its_transition_state_from_the_bound_molecule": {"log10_prefactor_per_second_at_250_C": 10.2, "arrhenius_activation_energy_eV_at_250_C": {"r²SCAN+rVV10": 1.1, "rev-vdW-DF2": 1.31, "optB88-vdW": 1.3}, "log10_rate_constant_per_second": {"r²SCAN+rVV10": [-2.9, -0.4, 1.3], "rev-vdW-DF2": [-5.4, -2.4, -0.4], "optB88-vdW": [-5.3, -2.3, -0.3], "spread": [2.5, 2.0, 1.7]}}, "log10_reverse_rate_constant_per_second": {"r²SCAN+rVV10": [5.9, 7.3, 8.2], "rev-vdW-DF2": [4.9, 6.5, 7.5], "optB88-vdW": [4.3, 5.9, 7.1], "spread": [1.6, 1.4, 1.1]}, "log10_chance_that_a_colliding_molecule_reacts_before_it_leaves": {"r²SCAN+rVV10": [-14.0, -13.0, -12.3], "rev-vdW-DF2": [-18.2, -16.5, -15.2], "optB88-vdW": [-14.3, -13.3, -12.6], "spread": [4.2, 3.5, 2.9]}, "log10_rate_per_site_per_second_if_it_were_the_only_reaction": {"r²SCAN+rVV10": [-9.8, -8.9, -8.3], "rev-vdW-DF2": [-14.1, -12.4, -11.2], "optB88-vdW": [-10.2, -9.2, -8.5], "spread": [4.3, 3.5, 2.9]}}, {"equation": "Hf(NMe₂)₄ → Hf(NMe₂)₃* + NMe₂*"}, {"equation": "[C₆H₁₅O₃Si]* + Hf(NMe₂)₄ → NMe₂* + [C₆H₁₅O₃Si]Hf(NMe₂)₃*, where the inhibitor's group is in square brackets", "note": "By r²SCAN+rVV10 at 250 °C its product mostly falls back, so its rate rests on the assumed further step, and would be higher if that is quicker.", "vibrations": "estimated", "over_its_transition_state_from_the_bound_molecule": {"log10_prefactor_per_second_at_250_C": 9.0, "log10_rate_constant_per_second": {"r²SCAN+rVV10": [-11.6, -7.7, -5.0], "rev-vdW-DF2": [-14.4, -9.9, -6.9], "optB88-vdW": [-13.9, -9.5, -6.5], "spread": [2.8, 2.2, 1.9]}}, "log10_rate_per_site_per_second_if_it_were_the_only_reaction": {"r²SCAN+rVV10": [-18.6, -17.6, -17.6], "rev-vdW-DF2": [-23.0, -20.2, -19.6], "optB88-vdW": [-18.7, -17.0, -17.0], "spread": [4.4, 3.2, 2.6]}}]}}, "on_the_layer_with_one_molecule_missing": {"the_layer_alone": {"room_above_the_roomiest_site_Å": 4.0, "work_function_eV": 3.21, "dipole_e_Å": 1.7}, "binding": {"value": {"quantity": "adsorption energy of the whole precursor, which is negative where it binds", "eV": {"r²SCAN+rVV10": -2.05, "optB88-vdW": -1.62, "rev-vdW-DF2": -1.42}, "agreement": "The slab's 3 methods with dispersion agree on the sign, and span 0.63 eV, or 31% of r²SCAN+rVV10's value."}, "held_by": "bonding of its Hf to the face's Ru and bonding of its N to the face's Ru", "shortest_distances_Å": {"its N to the face's Ru": 2.2, "its Hf to the face's Ru": 2.94}, "height_of_its_Hf_above_the_undisturbed_layer's_highest_heavy_atom_Å": -2.5, "bader_charge_of_the_bound_molecule_e": -0.01}, "reactions": [{"sort": "scission of one of its C–H bonds", "equation": "Hf(NMe₂)₄ → C₈H₂₃HfN₄* + H*, by C–H scission", "outcome": "DFT converged a saddle. On the way in between the inhibitors, the potential found no hump that lay above both its own top of the reaction and a level 1.1 eV under the gas.", "doubts": ["Some of these results are doubtful; see the notes after them."], "values": [{"quantity": "energy of the saddle, from the layer and the gas apart", "eV": {"r²SCAN+rVV10": -1.77, "optB88-vdW": -1.29, "rev-vdW-DF2": -1.17}, "agreement": "The slab's 3 methods with dispersion agree on the sign, and span 0.60 eV, or 34% of r²SCAN+rVV10's value."}, {"quantity": "barrier, from the bound precursor to the saddle", "eV": {"r²SCAN+rVV10": 0.28, "optB88-vdW": 0.33, "rev-vdW-DF2": 0.25}, "agreement": "The slab's 3 methods with dispersion span 0.08 eV, or 29% of r²SCAN+rVV10's value."}, {"quantity": "that top less the same reaction's on the clean face, each from its own reactants apart, in its own cell and at its own best site, which needn't be the same one", "eV": {"r²SCAN+rVV10": 1.8, "optB88-vdW": 1.43, "rev-vdW-DF2": 1.67}, "agreement": "The slab's 3 methods with dispersion agree on the sign, and span 0.37 eV, or 21% of r²SCAN+rVV10's value."}, {"quantity": "reaction energy with all the products on the surface, from the layer and the gas apart", "eV": {"r²SCAN+rVV10": -2.55, "optB88-vdW": -2.06, "rev-vdW-DF2": -1.93}, "agreement": "The slab's 3 methods with dispersion agree on the sign, and span 0.62 eV, or 24% of r²SCAN+rVV10's value."}], "states": [{"state": "the reaction's top", "energy_eV": -1.77, "lengths_Å": {"C154–H158": 1.48, "H158–Ru97": 1.67, "C154–Ru97": 2.24}, "height_of_its_Hf_above_the_undisturbed_layer's_highest_heavy_atom_Å": -2.6, "bonded_neighbours_Å": {"Ru97": "H158 1.67, C154 2.24, 9 Ru at 2.59 to 2.78", "C154": "H159 1.09, H160 1.10, N153 1.43, Ru97 2.24", "H158": "Ru97 1.67"}, "bader_charges_e": {"Ru97": 0.07, "C154": 0.23, "H158": -0.02}, "work_function_eV": 3.04, "dipole_e_Å": 1.83}, {"state": "the products on the surface", "energy_eV": -2.55, "lengths_Å": {"C154–H158": 4.8, "H158–Ru97": 4.36, "C154–Ru97": 2.11}, "height_of_its_Hf_above_the_undisturbed_layer's_highest_heavy_atom_Å": -2.6, "bonded_neighbours_Å": {"Ru97": "C154 2.11, 9 Ru at 2.56 to 2.73", "C154": "H160 1.09, H159 1.10, N153 1.45, Ru97 2.11", "H158": "Ru81 1.84, Ru82 1.85, Ru77 1.93"}, "bader_charges_e": {"Ru97": 0.11, "C154": 0.15, "H158": -0.29}, "work_function_eV": 3.11, "dipole_e_Å": 1.76}], "positions_Å": {"the reaction's top": "Ru91 8.08 7.72 12.49; Ru96 6.72 10.18 12.49; Ru97 4.06 10.10 12.31; Ru100 9.42 10.11 12.33; Hf151 7.67 9.20 15.06; C152 6.12 11.67 15.26; N153 5.95 10.38 14.60; C154 4.56 10.07 14.49; H155 5.57 11.68 16.21; H156 5.76 12.51 14.63; H157 7.18 11.85 15.47; H158 3.95 11.12 13.63; H159 4.35 9.00 14.54; H160 3.98 10.57 15.28; C161 7.59 7.98 17.80; N162 6.75 8.70 16.86; C163 5.42 8.81 17.41; H164 8.62 7.92 17.43; H165 7.23 6.96 17.99; H166 7.63 8.49 18.77; H167 5.44 9.27 18.42; H168 4.77 9.42 16.78; H169 4.94 7.82 17.54; C170 10.49 10.57 15.59; N171 9.18 10.20 16.06; C172 8.93 10.91 17.31; H173 10.52 11.63 15.30; H174 11.25 10.41 16.37; H175 10.78 9.99 14.70; H176 9.04 12.00 17.17; H177 9.66 10.62 18.08; H178 7.93 10.71 17.69; C179 6.65 6.37 14.92; N180 7.87 7.11 14.61; C181 8.99 6.31 15.08; H182 5.75 6.94 14.68; H183 6.62 6.09 15.98; H184 6.59 5.39 14.36; H185 9.09 5.37 14.48; H186 8.84 5.98 16.12; H187 9.91 6.88 15.01"}, "notes_on_the_results": {"doubts": ["Its saddle wasn't followed down to the reactants and the products."]}}], "not_searched": ["No further reaction was searched, since in the learned potential the precursor reacts freely with the face itself."], "rates": {"celsius": [150, 250, 350], "gas_pressure_Pa": 10, "log10_collisions_with_a_site_per_second": [4.1, 4.1, 4.0], "the_whole_molecule": {"vibrations": "estimated", "entropy_of_adsorption_J_per_mol_K_at_250_C_and_1_bar": -321, "desorption": {"log10_prefactor_per_second_at_250_C": 24.7, "arrhenius_activation_energy_eV_at_250_C": {"r²SCAN+rVV10": 2.03, "rev-vdW-DF2": 1.4, "optB88-vdW": 1.6}, "log10_rate_constant_per_second": {"r²SCAN+rVV10": [0.4, 5.1, 8.2], "rev-vdW-DF2": [8.0, 11.2, "at once"], "optB88-vdW": [5.6, 9.3, 11.7], "spread": [7.6, 6.1, null]}}, "log10_share_of_sites_taken_if_it_did_not_react": {"r²SCAN+rVV10": [0.0, -1.0, -4.2], "rev-vdW-DF2": [-3.9, -7.1, -9.3], "optB88-vdW": [-1.5, -5.2, -7.7], "spread": [3.9, 6.1, 5.1]}}, "reactions": [{"equation": "Hf(NMe₂)₄ → C₈H₂₃HfN₄* + H*, by C–H scission", "note": "By r²SCAN+rVV10 at 350 °C its H could return within a second, so its rate holds only if that H is carried off.", "vibrations": "estimated", "over_its_transition_state_from_the_bound_molecule": {"log10_prefactor_per_second_at_250_C": 13.4, "arrhenius_activation_energy_eV_at_250_C": {"r²SCAN+rVV10": 0.24, "rev-vdW-DF2": 0.2, "optB88-vdW": 0.28}, "log10_rate_constant_per_second": {"r²SCAN+rVV10": [10.6, 11.1, 11.5], "rev-vdW-DF2": [11.0, 11.4, 11.7], "optB88-vdW": [10.0, 10.6, 11.1], "spread": [1.0, 0.8, 0.6]}}, "log10_reverse_rate_constant_per_second": {"r²SCAN+rVV10": [3.3, 5.1, 6.4], "rev-vdW-DF2": [3.5, 5.3, 6.6], "optB88-vdW": [3.3, 5.2, 6.4], "spread": [0.2, 0.2, 0.2]}, "log10_chance_that_a_colliding_molecule_reacts_before_it_leaves": {"r²SCAN+rVV10": [0.0, 0.0, 0.0], "rev-vdW-DF2": [0.0, -0.2, -1.6], "optB88-vdW": [0.0, 0.0, -0.7], "spread": [0.0, 0.2, 1.6]}, "log10_rate_per_site_per_second": {"r²SCAN+rVV10": [4.1, 4.1, 4.0], "rev-vdW-DF2": [4.1, 3.9, 2.4], "optB88-vdW": [4.1, 4.1, 3.3], "spread": [0.0, 0.2, 1.6]}}]}}, "run_times": ["annealing of the layer with the learned potential PET-MAD and D3(BJ), 2 runs (150 to 175 atoms): 318 to 450 s each on 16 vCPUs (AMD EPYC, Intel Xeon).", "search for the precursor's poses on the layer with the learned potential PET-MAD and D3(BJ), 2 runs (187 to 212 atoms): 740 to 903 s each on 16 vCPUs (AMD EPYC).", "search for the precursor's reaction in the layer with the learned potential PET-MAD and D3(BJ), 4 runs (187 to 212 atoms): 2,874 to 5,529 s each on 16 vCPUs (AMD EPYC, Intel Xeon).", "r²SCAN+rVV10 relaxation of a molecule in the DFT code, with the learned potential PET-MAD choosing the steps (37 atoms): 101 s on 16 vCPUs (AMD EPYC).", "r²SCAN+rVV10 single point of a molecule in the DFT code, with a search for lower electronic states (37 atoms): 54 s on 16 vCPUs (AMD EPYC).", "r²SCAN+rVV10 relaxation, with the learned potential PET-MAD choosing the steps, 18 runs (150 to 212 atoms): 123 to 1,926 s each on 16 vCPUs (AMD EPYC, Intel Xeon).", "anneals by molecular dynamics, and relaxations with a learned potential, and not DFT, 8 runs (187 to 212 atoms): 71 to 233 s each on one shared H100.", "a run of the DFT code that needed more memory, 7 runs (150 to 212 atoms): 1,149 to 1,544 s each on 16 vCPUs (AMD EPYC).", "r²SCAN+rVV10 single point, with a search for lower electronic states, 6 runs (212 atoms): 1,495 to 2,456 s each on 32 vCPUs (AMD EPYC, Intel Xeon).", "r²SCAN+rVV10 single point, with a search for lower electronic states, 5 runs (150 to 187 atoms): 2,247 to 3,087 s each on 16 vCPUs (AMD EPYC).", "r²SCAN+rVV10 search for a saddle in the DFT code, with the learned potential PET-MAD choosing the steps, 5 runs (187 to 212 atoms): 515 to 1,587 s each on 16 vCPUs (AMD EPYC).", "r²SCAN+rVV10 held relaxation, with the learned potential PET-MAD choosing the steps (212 atoms): 667 s on 16 vCPUs (AMD EPYC).", "rev-vdW-DF2 single point, with a search for lower electronic states, 11 runs (150 to 212 atoms): 1,245 to 1,586 s each on 16 vCPUs (AMD EPYC, Intel Xeon).", "optB88-vdW single point, with a search for lower electronic states, 10 runs (175 to 212 atoms): 1,143 to 2,491 s each on 16 vCPUs (AMD EPYC, Intel Xeon).", "rev-vdW-DF2 single point of a molecule in the DFT code, with a search for lower electronic states (37 atoms): 31 s on 16 vCPUs (AMD EPYC).", "optB88-vdW single point of a molecule in the DFT code, with a search for lower electronic states (37 atoms): 23 s on 16 vCPUs (AMD EPYC).", "optB88-vdW single point, with a search for lower electronic states (150 atoms): 570 s on 32 vCPUs (AMD EPYC)."]}